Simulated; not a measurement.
{"material": "AlN with In on 16.7% of the cation sites, as a (0001) film at +1% biaxial strain", "series": ["AlN with 8 X on cation sites, in a cell of 48 formula units, as a film at +1% strain: the element X changes", "AlN with n In on cation sites, in a cell of 48 formula units, as a film at +1% strain: the number n changes", "AlN with 8 In on cation sites, in a cell of 48 formula units, as a film: the strain changes"], "method": "Plane-wave PAW DFT in our DFT code, with static nuclei, in a neutral periodic cell of 48 formula units, Al40In8N48. Structures were searched with the learned potential PET-MAD, which also proposed the steps, and relaxed on r²SCAN+rVV10's forces at the k-point (¼, ¼, ¼). Values in r²SCAN, PBEsol and LDA are each relaxed again in that functional, on its own lattice, and HSE06's are single points on the r²SCAN+rVV10 structures. Energies, gaps and charges are taken on four k-points that include Γ, after a search for lower electronic states, which also tries spin in the main method, and in the others if the gap is narrow. A gap is between the last filled and the first empty level there, a defect's included. The smooth cutoff is centred at 570 eV, or 510 eV in HSE06. The film is a bulk cell with no surfaces, whose plane is held at this strain from the same composition's stress-free wurtzite phase (positive is tensile). Its height is free. The cations are in one fixed quasi-random arrangement. Coordinations are Hoppe's effective ones, with their weighted bond lengths. The dopants' and vacancies' sites aren't searched again in the reversed state, so it can differ in energy. Uniform reversal is a climbing elastic band on which the columns of atoms along c are held in step. The atoms are otherwise free. A barrier is its top over the starting state. That top wasn't tested for a second unstable direction, so a lower way may lie beside it. The polarisation is half the charge that a reversal moves along c, by Berry phases. Those phases, and the images' and the reversed state's energies, are at (¼, ¼, ¼). The steepest slope is the field along c at which the band's own path would run downhill throughout. Nothing is relaxed in a field, so it only estimates the intrinsic coercive field. Real films switch by nuclei and moving walls, at lower fields. The free path holds no atoms, and its barrier depends on the cell's size. It was searched with PET-MAD, on which its way between the saddles rests. The other methods have only the saddle that is highest in the main one.", "known_errors": ["The checks against measurements give mean differences, for r²SCAN+rVV10 unless another method is named. Our marks were set beforehand. A value's is in brackets, and changes between compositions or stresses have to be within 50% of their size, with 80% going the right way.", "The polarisation, against the remanent one of AlScN, AlBN, AlYN, AlGdN, GaScN and ZnMgO films: 7% off on 15 values (mark 10%); the changes are 37% off; 6 of 6 go the right way. This met our marks.", "The steepest slope of a uniform reversal's energy against its polarisation, in stress-free cells, against alloy films' coercive fields: 4.0 times as large on 9 values (mark 50%). This missed our marks. In clamped AlScN it's 6 times. Films switch by nuclei and moving walls.", "That slope's relative changes, against those of coercive fields: the changes are 39% off; 12 of 14 go the right way. This met our marks.", "Barriers have no measured values. Other dopants weren't checked, nor the effects of vacancies.", "VASP's r²SCAN+rVV10 differs by 1% on 6 barriers (of 228 meV per formula unit on average).", "In undoped crystals, on 24 barriers (of 409 meV per formula unit on average), the differences from the RPA are 3% for r²SCAN+rVV10, 4% for r²SCAN, 8% for PBEsol, 4% for LDA and 2% for HSE06.", "The free path is searched twice, the second time harder, and the lower sound one is kept. ", "Our DFT code warns that the Berry phases' mesh is coarse, but 2×2×4 k-points changed 7 polarisations by 0.2% at most.", "Another quasi-random arrangement of the dopants changed 12 uniform barriers by 4% on average, and 19 meV per formula unit at most."], "starting_state": {"r²SCAN+rVV10": {"a_A": 3.204, "c_A": 5.07, "c_over_a": 1.583, "mean_u": 0.3835, "least_and_most_buckling_of_a_column_A": [0.37, 0.67], "volume_per_cation_site_A3": 22.53, "by_element": {"Al": {"coordination": 4.0, "bond_A": 1.909, "bader_charge_e": 2.5}, "In": {"coordination": 4.0, "bond_A": 2.125, "bader_charge_e": 1.55}, "N": {"coordination": 3.8, "bond_A": 1.927, "bader_charge_e": -2.34}}, "mean_stress_in_the_plane_GPa": 4.2}, "gap_eV": {"r²SCAN+rVV10": 3.28, "HSE06": 4.06}}, "uniform_reversal": {"by the layered hexagonal structure": {"motion": "Each buckled layer flattens, and buckles the other way.", "barrier_meV_per_formula_unit": {"r²SCAN+rVV10": 436.1, "r²SCAN": 439.4, "PBEsol": 402.7, "LDA": 414.7, "HSE06": 432.5}, "polarisation_uC_per_cm2": {"r²SCAN+rVV10": 125.9, "r²SCAN": 125.6, "PBEsol": 125.2, "LDA": 127.3}, "steepest_slope_as_a_field_there_and_back_MV_per_cm": {"r²SCAN+rVV10": [35.6, 35.6], "r²SCAN": [35.6, 35.5], "PBEsol": [32.9, 32.9], "LDA": [34.4, 34.3]}, "reversed_state's_energy_meV_per_formula_unit": {"r²SCAN+rVV10": 0.2, "r²SCAN": 0.2, "PBEsol": 0.2, "LDA": 0.2}, "r²SCAN+rVV10": {"anions'_mean_travel_against_the_cations_A": 1.182, "effective_charge_of_an_anion_over_that_travel_e": -3.0, "images": {"charge_switched_uC_per_cm2": [0.0, 7.5, 19.6, 38.2, 64.3, 94.4, 125.8, 157.5, 188.2, 214.7, 232.8, 244.4, 251.7], "energy_meV_per_formula_unit": [0.0, 20.7, 78.3, 170.9, 293.1, 396.8, 436.4, 396.0, 289.4, 164.8, 75.1, 20.3, 0.2], "largest_force_left_eV_per_A": 0.04}}, "top": {"r²SCAN+rVV10": {"a_A": 3.204, "c_A": 4.581, "c_over_a": 1.43, "mean_u": 0.4999, "least_and_most_buckling_of_a_column_A": [0.0, 0.0], "volume_per_cation_site_A3": 20.36, "by_element": {"Al": {"coordination": 3.4, "bond_A": 1.84, "bader_charge_e": 2.52}, "In": {"coordination": 4.0, "bond_A": 2.071, "bader_charge_e": 1.64}, "N": {"coordination": 3.3, "bond_A": 1.86, "bader_charge_e": -2.37}}, "mean_stress_in_the_plane_GPa": -23.6}, "gap_eV": {"r²SCAN+rVV10": 2.87, "HSE06": 3.61}}}}, "lowest_free_path_found": {"search": "PET-MAD relaxed 10 paths, towards 1 reversed state. The one that was kept, by its r²SCAN+rVV10 top, began as the route by the layered hexagonal structure, taken as a moving front. It has 19 high summits in PET-MAD, of which r²SCAN+rVV10 refined 1.", "barrier_meV_per_formula_unit": {"r²SCAN+rVV10": 92.3, "r²SCAN": 88.8, "PBEsol": 89.2, "LDA": 93.3, "HSE06": 89.1}, "r²SCAN+rVV10": {"barrier_eV_per_cell": 4.43, "barrier_over_the_lowest_uniform_one": 0.21, "columns_at_the_top": {"under a fifth of the way": 14, "on their way": 1, "over four fifths of the way": 9}}, "top": {"r²SCAN+rVV10": {"a_A": 3.204, "c_A": 5.127, "c_over_a": 1.6, "mean_u": 0.4758, "least_and_most_buckling_of_a_column_A": [-0.69, 0.68], "volume_per_cation_site_A3": 22.79, "by_element": {"Al": {"coordination": 3.9, "bond_A": 1.9, "bader_charge_e": 2.5}, "In": {"coordination": 3.9, "bond_A": 2.121, "bader_charge_e": 1.56}, "N": {"coordination": 3.7, "bond_A": 1.917, "bader_charge_e": -2.34}}, "mean_stress_in_the_plane_GPa": 2.2}, "gap_eV": {"r²SCAN+rVV10": 3.05, "HSE06": 3.81}}}, "changes": {"from": "AlN with In on 16.7% of the cation sites, as a (0001) film at 0% biaxial strain", "the barrier to uniform reversal by the layered hexagonal structure, in meV per formula unit": {"r²SCAN+rVV10": -72.8, "r²SCAN": -70.4, "PBEsol": -71.3, "LDA": -74.9, "HSE06": -71.2, "methods_agree_on_the_sign": "yes"}, "the barrier on the lowest free path found, in meV per formula unit": {"r²SCAN+rVV10": -10.7, "r²SCAN": -10.0, "PBEsol": -10.3, "LDA": -10.7, "HSE06": -9.8, "methods_agree_on_the_sign": "yes"}, "the polarisation that reverses by the layered hexagonal structure, in μC/cm²": {"r²SCAN+rVV10": -4.5, "r²SCAN": -4.5, "PBEsol": -4.7, "LDA": -4.8, "methods_agree_on_the_sign": "yes"}}, "r²SCAN+rVV10_structure_at_the_top_by_the_layered_hexagonal_structure": {"cell_A": [[9.611, 0.0, 0.0], [0.0, 11.098, 0.0], [0.0, 0.0, 9.161]], "fractional_positions": {"Al": "0.0003 0.0021 0.9686; 0.1625 0.2469 0.9691; 0.0005 0.1633 0.2201; 0.1633 0.4098 0.2088; 0.9957 0.0017 0.4742; 0.1595 0.2485 0.4722; 0.9974 0.1662 0.7223; 0.1576 0.4083 0.7318; 0.0017 0.5012 0.9591; 0.1616 0.7538 0.9699; 0.0026 0.6705 0.2160; 0.1631 0.9226 0.2097; 0.9975 0.5021 0.4839; 0.1579 0.7532 0.4717; 0.9972 0.6668 0.7265; 0.1606 0.9223 0.7319; 0.3296 0.0019 0.9700; 0.4993 0.2484 0.9761; 0.3293 0.1698 0.2110; 0.5006 0.4058 0.2142; 0.5038 0.2453 0.4636; 0.3286 0.1645 0.7294; 0.3307 0.4942 0.9695; 0.4992 0.7505 0.9650; 0.4985 0.9269 0.2220; 0.5060 0.7544 0.4776; 0.5020 0.9227 0.7207; 0.8356 0.2526 0.9651; 0.6682 0.1640 0.2283; 0.6728 0.0004 0.4741; 0.8350 0.2496 0.4780; 0.6711 0.1637 0.7140; 0.8372 0.4166 0.7225; 0.6678 0.5002 0.9660; 0.8366 0.7476 0.9621; 0.8385 0.9197 0.2291; 0.6728 0.5011 0.4738; 0.8374 0.7503 0.4817; 0.6723 0.6706 0.7217; 0.8373 0.9162 0.7149", "In": "0.3289 0.0032 0.4710; 0.5069 0.4071 0.7218; 0.3288 0.6628 0.2190; 0.3302 0.4934 0.4708; 0.3300 0.6711 0.7220; 0.6704 0.0004 0.9706; 0.8426 0.4147 0.2207; 0.6707 0.6721 0.2204", "N": "0.9999 0.0030 0.2196; 0.1612 0.2468 0.2122; 0.9988 0.1648 0.4766; 0.1456 0.4073 0.4728; 0.9973 0.0035 0.7230; 0.1637 0.2448 0.7290; 0.9961 0.1664 0.9658; 0.1619 0.4122 0.9680; 0.0197 0.5114 0.2176; 0.1529 0.7620 0.2096; 0.0006 0.6645 0.4789; 0.1485 0.9123 0.4703; 0.0012 0.5009 0.7255; 0.1477 0.7619 0.7319; 0.9989 0.6647 0.9635; 0.1648 0.9211 0.9711; 0.3305 0.0044 0.2110; 0.5008 0.2414 0.2189; 0.3302 0.1864 0.4663; 0.5195 0.4081 0.4604; 0.3294 0.9997 0.7300; 0.4999 0.2255 0.7205; 0.3317 0.1685 0.9741; 0.5006 0.4141 0.9752; 0.3326 0.4780 0.2080; 0.4973 0.7690 0.2225; 0.3315 0.6827 0.4718; 0.5138 0.9162 0.4786; 0.3184 0.4882 0.7326; 0.5156 0.7595 0.7201; 0.3314 0.6645 0.9700; 0.4854 0.9126 0.9638; 0.6694 0.9993 0.2311; 0.8353 0.2340 0.2279; 0.6696 0.1657 0.4708; 0.8349 0.4169 0.4830; 0.6729 0.9999 0.7134; 0.8331 0.2508 0.7150; 0.6692 0.1828 0.9714; 0.8369 0.4172 0.9600; 0.6549 0.4930 0.2105; 0.8513 0.7595 0.2287; 0.6691 0.6657 0.4814; 0.8352 0.9162 0.4747; 0.6821 0.5083 0.7290; 0.8358 0.7520 0.7150; 0.6679 0.6690 0.9605; 0.8502 0.9073 0.9692"}}, "run_times": ["one route's r²SCAN+rVV10 relaxations and elastic bands in our DFT code, with starts and steps from PET-MAD (96 atoms): 582 s on 8 vCPUs (Intel Xeon).", "a search for paths with PET-MAD, and its r²SCAN+rVV10 saddles in our DFT code, 2 runs (96 atoms): 2,064 to 4,762 s each on 16 vCPUs (Intel Xeon).", "r²SCAN+rVV10 single points in our DFT code, with a search for lower electronic states and Bader charges (96 atoms): 295 s on 8 vCPUs (Intel Xeon).", "the phases, bands and saddle relaxed again in r²SCAN, in our DFT code, with steps from PET-MAD (96 atoms): 888 s on 8 vCPUs (Intel Xeon).", "r²SCAN single points in our DFT code, with a search for lower electronic states (96 atoms): 129 s on 8 vCPUs (Intel Xeon).", "the phases, bands and saddle relaxed again in PBEsol, in our DFT code, with steps from PET-MAD (96 atoms): 296 s on 8 vCPUs (Intel Xeon).", "PBEsol single points in our DFT code, with a search for lower electronic states (96 atoms): 77 s on 8 vCPUs (Intel Xeon).", "the phases, bands and saddle relaxed again in LDA, in our DFT code, with steps from PET-MAD (96 atoms): 348 s on 8 vCPUs (Intel Xeon).", "LDA single points in our DFT code, with a search for lower electronic states (96 atoms): 50 s on 8 vCPUs (Intel Xeon).", "HSE06 single points in our DFT code, with a search for lower electronic states (96 atoms): 755 s on 16 vCPUs (Intel Xeon 6975P-C).", "r²SCAN+rVV10 single points in our DFT code, with a search for lower electronic states and Berry phases (96 atoms): 167 s on 8 vCPUs (Intel Xeon).", "r²SCAN single points in our DFT code, with a search for lower electronic states and Berry phases (96 atoms): 126 s on 8 vCPUs (Intel Xeon).", "PBEsol single points in our DFT code, with a search for lower electronic states and Berry phases (96 atoms): 78 s on 8 vCPUs (AMD EPYC).", "LDA single points in our DFT code, with a search for lower electronic states and Berry phases (96 atoms): 74 s on 8 vCPUs (AMD EPYC)."]}